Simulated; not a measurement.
{"formula": "CuAlTeSe", "space_group": "Cc", "property": "point defect", "of": {"defect": "Cu on Al's site"}, "method": {"name": "HSE06 supercell at one k-point, with the atoms held where r²SCAN left them after a search in PBEsol, and corrected for its size", "program": "VASP 6.6.1, with our DFT code for the band gap and the permittivities, and pydefect 0.10.1 for the correction"}, "notes": ["Charges from +2 to −4 were calculated, in a supercell of 48 atoms whose images lie 10.8 Å apart. There, at one mean-value k-point, away from Γ, VASP relaxed 23 defect structures with PBEsol, and then, with r²SCAN, the best at each charge that the defect held. A relaxation stops, often at its first step in the second functional, once it is predicted to gain under 4 meV more in the first or 8 meV in the second, and that gain is counted. One that runs out of steps may have up to 50 meV left. The size correction (after Kumagai and Oba) uses a static permittivity of 9.6 to 9.9 by axis.", "Each charge's spin was chosen at a k-point that splits degenerate levels, and in PBEsol unless another came close there, so a higher one may be the true one. Only the nearest neighbours are listed, so longer bonds may be left out.", "The remaining notes are on the crystal's structure and ground state.", "r²SCAN puts Cu's and Ag's filled d levels too high, so such a compound's gap is typically 0.6 to 1.1 eV too narrow, and can close."], "caution": "Some of these results are doubtful; see the notes after them.", "values": {"host_band_gap_eV": 2.16, "stable_charges": [0, -1, -2], "transition_levels": [{"charges": "0/-1", "above_valence_band_eV": 0.32, "below_conduction_band_eV": 1.84}, {"charges": "-1/-2", "above_valence_band_eV": 0.94, "below_conduction_band_eV": 1.22}]}, "structure": {"cell": {"a": 8.228, "b": 8.225, "c": 7.037, "beta": 124.99}, "sites": [["Cu", "4a", 0, 0.1375, 0], ["Al", "4a", 0.0245, 0.3869, 0.499], ["Te", "4a", 0.1355, 0.1218, 0.7498], ["Se", "4a", 0.1385, 0.3758, 0.2491]], "relaxed_in": "r²SCAN", "starting_structure": "a calculated one from the Open Quantum Materials Database"}, "ground_state": {"method": "r²SCAN", "program": "our DFT code", "energy_above_hull_meV_per_atom": 16, "magnetic_order": "none"}, "notes_on_the_results": {"notes": ["VASP then ran HSE06 on three of the defect's structures and on the perfect cell, with the atoms held. Those are the states that were stable in r²SCAN or might become so, with any other spin that lay lowest in PBEsol but that neither of the two could hold, and the hybrid hasn't tested any other charge. The valence-band top is the perfect cell's highest level, moved by r²SCAN's step from its k-point to the true top, and the gap of 2.2 eV is HSE06's by our DFT code. These values leave out spin–orbit coupling, which narrows the ground state's gap by 0.05 eV.", "As the Fermi level rises through the gap, the defect's charge goes from 0 to −1, then −2. (0/−1) lies 0.32 eV above the valence-band top and 1.84 eV below the conduction-band bottom. (−1/−2) lies 0.94 eV above the valence-band top and 1.22 eV below the conduction-band bottom. No positive state was found to be stable in the gap.", "Counting from the valence-band top, the study from r²SCAN's energies, in the same gap, has (0/−1) at 0.75 eV; (−1/−2) at 1.28 eV. Not all of that study's levels are settled.", "At a charge of −2, it has 2 Se at 2.41 Å and 2 Te at 2.57 Å, where Al had 2 Se at 2.43 Å and 2 Te at 2.62 Å. At a charge of −1, with one unpaired electron and 48% of the atoms' spin on one Cu, one Te and one Se, it has 2 Se at 2.41 Å and 2 Te at 2.58 Å, where Al had 2 Se at 2.43 Å and 2 Te at 2.62 Å. At a charge of 0, with two unpaired electrons and 41% of the atoms' spin on one Cu, two Te and one Se, it has 2 Se at 2.41 Å and 2 Te at 2.59 Å, where Al had 2 Se at 2.43 Å and 2 Te at 2.62 Å.", "At a charge of −4 at least one starting structure didn't settle, or rearranged the whole cell, and is left out. Where Cu has a partly filled d or f shell, its levels are less sure, since its structures and spins come from semilocal functionals, and a hybrid too can misplace such a shell."], "on_the_method": {"known_error": "This sort of defect wasn't checked systematically, but donors' levels deeper than 0.1 eV were 0.3 eV from measured ones on average, and anion vacancies' 0.5 eV."}}, "run_times": {"this_property": ["Our DFT code, r²SCAN single point (8 atoms, 60 k-points): 10 s on 4 vCPUs (Intel Xeon).", "Our DFT code, HSE06 single point with band energies (8 atoms, 60 k-points, bands at 3 k-points): 89 s on 16 vCPUs (Intel Xeon).", "Our DFT code, r²SCAN single point with band energies (8 atoms, 100 k-points, bands at 4 k-points): 20 s on 4 vCPUs (Intel Xeon).", "Our DFT code, r²SCAN DFPT Γ-point phonons, permittivity and Born charges with their ground state (8 atoms, 75 k-points, 320-point k-mesh for the density and further k-points of its own for the field's response): 83 s on 16 vCPUs (AMD EPYC).", "pydefect, finite-size charge corrections, 33 runs: 2 to 4 s each on 4 vCPUs, summing to 78 s.", "Its runs, timed or not, include those on the perfect crystal, and the semilocal search for the defect's structures."]}}